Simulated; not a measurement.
{"formula": "NaCl", "space_group": "Fm-3m", "property": "the thermal expansion, the Grüneisen parameter, and the volume and bulk modulus when warm", "method": {"name": "quasi-harmonic phonons, starting from the crystal as relaxed in r²SCAN", "program": "The DFT code; the learned potential PET-OMAD; the learned potential PET-MAD; the learned potential PET-OMat", "settings": {"functional": "PBEsol", "axes": false}, "run_in": "PBEsol", "by_quantity": ["bulk modulus: PBEsol, Reuss's bound at 300 K, on the crystal relaxed again in that", "Grüneisen parameter, linear thermal expansion: PBEsol, quasi-harmonic to first order, at 300 K, on the crystal relaxed again in that", "heat capacity: PBEsol, quasi-harmonic to first order, at constant pressure, with the electrons' part, if any, at 300 K, on the crystal relaxed again in that"], "in_general": "Phonons at a few wavevectors are calculated with the crystal pulled and pushed, after relaxing it in the chosen functional. Grüneisen's relation gives the expansion, at the volume of 0 K. Further anharmonicity and magnetic disorder are left out. For 50 simple crystals at 300 K, PBEsol and r²SCAN were typically 5–10% off measurement, and one time in ten a quarter off (Adachi, 2009; Corruccini and Gniewek, 1961; others). The DFT code gives the forces and stresses. Our own scripts take the compliance and the phonons by finite differences, and sum over the modes. Learned potentials, on structures that they relaxed, usually guide the choice of wavevectors and swelling.", "caveats": ["Learned potentials only chose its wavevectors and screened its stability.", "Here the full approximation takes each frequency as a straight line in the strain. In our test on seven cubic crystals, a fifth to a third of its rise over the first-order value came from that simplification.", "This first-order formula was chosen here over the full quasi-harmonic one because it matched measured expansions better, and this crystal may have been among those compared."]}, "caution": "Some of these results are doubtful; see the notes after them.", "structure": {"cell": {"a": 5.606}, "sites": [["Na", "4a", 0, 0, 0], ["Cl", "4b", 0.5, 0.5, 0.5]], "relaxed_in": "r²SCAN", "starting_structure": "a measured one from the Crystallography Open Database"}, "values": {"mean_linear_thermal_expansion_at_300_K_by_PBEsol_in_10⁻⁶/K": 40.1, "mean_linear_thermal_expansion_from_300_to_1000_K_by_PBEsol_in_10⁻⁶/K": null, "mean_Grüneisen_parameter_at_300_K_by_PBEsol": 1.65, "thermal_pressure_coefficient_at_300_K_by_PBEsol_in_MPa/K": 2.95, "Reuss_bulk_modulus_at_300_K_by_PBEsol_in_GPa": "22.0 (and 25.8 at 0 K without vibrations)", "heat_capacity_at_constant_pressure_at_300_K_by_PBEsol_in_J/(K·mol_of_atoms)": 25.4, "volume_at_300_K_with_vibrations_by_PBEsol_in_Å³_per_atom": "22.87 (and 21.99 without them)", "mean_linear_thermal_expansion_at_300_K_in_the_full_quasi-harmonic_approximation_by_PBEsol_in_10⁻⁶/K": null, "share_of_the_positive_part_of_the_expansion_at_300_K_that_modes_with_a_negative_Grüneisen_parameter_cancel_by_PBEsol_in_%": 0}, "notes_on_the_results": {"notes": ["Thermal expansion, quasi-harmonic to first order, in the DFT code with PBEsol, after relaxing the crystal again in that method, to 21.99 Å³ per atom. The phonons are frozen waves at 5 special wavevectors, in supercells of up to 8 atoms, with the crystal pulled and pushed by up to 0.8%. The wavevectors were chosen by the learned potentials PET-OMAD and PET-MAD, which give 40.4 and 39.5 × 10⁻⁶/K for the mean coefficient, on structures that the potentials relaxed and DFT didn't. In our tests such a set typically missed a denser one's mean coefficient by 1%, and one time in ten by 4%.", "At 300 K the mean linear coefficient is 40.1 × 10⁻⁶/K. The mean coefficient is 29.0 at 100 K, 38.0 at 200 K, 40.9 at 400 K and 41.2 at 500 K. By 700 K its mean length has changed by over 1.7%, beyond which this first-order theory isn't trusted. At face value, and if the crystal stays solid, it gives 41.5 at 700 K, 41.7 at 1000 K, 41.8 at 1300 K and an average of 41.3 from 300 to 1000 K, which isn't counted as a result. The modes and the stiffness are kept as at 0 K, so a real crystal's coefficient usually rises further when hot.", "At 300 K the coefficient is the mean Grüneisen parameter, 1.65, times the heat capacity, 1.79 J/(K cm³), over three times the bulk modulus, 24.5 GPa by Reuss's bound, all at the volume that zero-point motion gives at 0 K. The first two multiply to the thermal pressure coefficient, by which the pressure rises at fixed volume: 2.95 MPa/K. The full quasi-harmonic approximation, which lets the crystal soften as it swells, gives 53.4 × 10⁻⁶/K, which differs by over 15%, and so isn't counted as a result. In our test on alkali halides it was, in PBEsol, 30 to 60% above measurement, and in r²SCAN 10 to 25%, while the first-order value was within 10% in both. Here the full approximation takes each frequency as a straight line in the strain. In our test on seven cubic crystals, a fifth to a third of its rise over the first-order value came from that simplification.", "The lowest third of the modes, at 95 cm⁻¹ on average and with 64% of their kinetic energy on Cl, have a Grüneisen parameter of 0.97, and add 8.0 × 10⁻⁶/K to the mean coefficient. For the middle third (141 cm⁻¹, 52% on Na) those are 1.97 and 16.0, and for the highest (182 cm⁻¹, 62% on Na) 2.03 and 16.1. In our test, a finer set of wavevectors typically moved such a parameter by under 0.1, but by up to 0.4, and a frequency by up to 6%. Modes with a negative Grüneisen parameter cancel under 1% of what the rest adds.", "Zero-point motion changes the static crystal's volume by +1.32%, and warming to 300 K by a further +2.63%, which makes 22.87 Å³ per atom. That takes the bulk modulus from the static crystal's 25.8 GPa to 22.0. The heat capacity at 300 K is 24.0 J/(K·mol of atoms) at constant volume, and 25.4 at constant pressure.", "The calculated modes' frequencies follow, in cm⁻¹ at the volume of 0 K, with each one's Grüneisen parameter under an even pressure in brackets. At q = (1/4, 1/4, 1/4), which stands for 12.5% of the zone: 2 × 69 (2.17), 105 (1.31), 2 × 153 (2.50), 240 (1.12). At q = (1/2, 0, 0), which stands for 12.5% of the zone: 2 × 60 (−0.07), 128 (2.53), 2 × 165 (2.64), 202 (0.88). At q = (3/4, 1/4, 1/4), which stands for 37.5% of the zone: 92 (1.03), 119 (1.02), 133 (1.09), 156 (2.65), 168 (2.45), 186 (1.64). At q = (1/2, 1/2, 0), which stands for 25.0% of the zone: 94 (−0.01), 111 (2.49), 133 (2.23), 147 (1.83), 170 (2.67), 199 (1.06). At W, which stands for 12.5% of the zone: 2 × 115 (−0.04), 132 (1.86), 152 (1.84), 2 × 174 (2.70). Here q is in the reciprocal axes of the conventional cell.", "In DFT the crystal is stable at the wavevectors that were calculated, near the volume that zero-point motion gives it, and hasn't been tested elsewhere. It is stable throughout the zone in the learned potentials PET-OMAD, PET-MAD and PET-OMat, on structures that the potentials relaxed and DFT didn't. Left out are defects, melting and other changes of phase, and any anharmonicity beyond the modes' shift with strain."], "on_the_method": {"caveats": ["The wavevectors were chosen by the learned potentials PET-OMAD and PET-MAD, which give 40.4 and 39.5 × 10⁻⁶/K for the mean coefficient, on structures that the potentials relaxed and DFT didn't. In our tests such a set typically missed a denser one's mean coefficient by 1%, and one time in ten by 4%.", "The full quasi-harmonic approximation, which lets the crystal soften as it swells and here, as a simplification, takes each frequency as a straight line in the strain, gives 53.4 × 10⁻⁶/K, which differs by over 15%, and so isn't counted as a result. In our test on alkali halides it was, in PBEsol, 30 to 60% above measurement, and in r²SCAN 10 to 25%, while the first-order value was within 10% in both.", "For the middle third (141 cm⁻¹, 52% on Na) those are 1.97 and 16.0, and for the highest (182 cm⁻¹, 62% on Na) 2.03 and 16.1. In our test, a finer set of wavevectors typically moved such a parameter by under 0.1, but by up to 0.4, and a frequency by up to 6%."]}}, "run_times": {"this_calculation": ["PBEsol single point, 20 runs: from 1 s (2 atoms, 6×6×6 k-mesh) to 10 s (8 atoms, 60 k-points) on 4 vCPUs (Intel Xeon), summing to 64 s.", "PBEsol relaxation (2 atoms, 6×6×6 k-mesh, 3 steps): 1 s on 4 vCPUs (Intel Xeon).", "The learned potential PET-OMAD, relaxation, and quasi-harmonic phonons in supercells (2-atom unit cell): 25 s on 4 vCPUs (AMD EPYC).", "The learned potential PET-MAD, relaxation, and quasi-harmonic phonons in supercells (2-atom unit cell): 32 s on 4 vCPUs (AMD EPYC).", "The learned potential PET-OMat, relaxation, and quasi-harmonic phonons in supercells (2-atom unit cell): 18 s on 4 vCPUs (AMD EPYC).", "Together these used 9.3 vCPU-minutes."]}}